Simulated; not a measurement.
{"formula": "K2Cr4O13", "space_group": "Pc", "property": "relaxed structure and formation energy", "method": {"name": "r²SCAN", "program": "dft", "known_error": "On oxides and halides in our tests, it missed measured formation enthalpies by 0.07 eV per atom and volumes by 1% on average. Its competing phases and elements may have used any of our builds. Put on one zero, their energies agreed within 0.13 meV per atom in nine of ten, but about one magnetic run in fifty ended in another state."}, "notes": ["The hull is built from a list of measured and predicted phases of these elements, in the same method. Most of those were relaxed by a learned potential and then loosely by DFT, which in a few left the potential's cell as it was.", "In our tests the cohesive energies of 22 transition metals missed by 0.4 eV per atom on average, and a compound carries its elements' errors in proportion.", "A label such as K1 counts that element's sites, in the structure's order.", "The formation energy is relative to bcc K, antiferromagnetic bcc Cr and O₂ molecules.", "Our list of phases has no other structure of this formula, so none was compared.", "The gap in r²SCAN is typically 20 to 30% too narrow, by our tests."], "values": {"formation_energy_eV_per_atom": -1.87, "energy_above_hull_meV_per_atom": 22, "cohesive_energy_eV_per_atom": 4.64, "band_gap_eV": 2.17, "gap_is_direct": true, "least_direct_gap_eV": 2.17, "density_g_per_cm3": 2.72, "volume_Å3_per_atom": 15.85, "magnetic_order": "none", "dimensions_of_bonding": 3, "is_polar": true, "nearest_neighbours_Å": {"Cr–O": 1.57, "K–O": 2.75}, "neighbours": {"K1": "11 O at 2.79 to 3.32 Å", "K2": "10 O at 2.75 to 3.34 Å [1 more O at 3.48 Å]", "Cr1 and Cr4": "4 O (3 at 1.60 to 1.61 and 1 at 1.81 Å) [CrO₄ tetrahedron, uneven bonds]", "Cr2 and Cr3": "4 O at 1.57 to 1.77 Å [CrO₄ tetrahedron, uneven bonds]", "O1 and O2": "1 Cr at 1.61 Å and 3 K at 2.79 to 2.91 Å", "O3, O4 and O13": "1 Cr at 1.60 Å and 2 K at 2.75 to 3.09 Å", "O5 and O9": "2 Cr at 1.72 to 1.81 Å (119 to 137° apart) and 1 K at 3.26 to 3.33 Å", "O6 and O10": "1 Cr at 1.58 Å and 2 K (1 at 2.91 to 2.92 and 1 at 3.32 to 3.34 Å)", "O7 and O12": "1 Cr at 1.57 to 1.60 Å and 1 K at 2.81 to 3.03 Å", "O8": "1 Cr at 1.57 Å", "O11": "2 Cr at 1.70 and 1.81 Å (150° apart) and 1 K at 3.29 Å"}, "shortest_distances_of_other_pairs_Å": {"Cr–Cr": 3.05, "K–Cr": 3.49}, "lowest_mixture_of_other_formulas": [{"formula": "KCr3O8", "space_group": "C2/m", "share_of_atoms": 0.632, "formation_energy_eV_per_atom": -2.062, "structure_is_from": "the Materials Project"}, {"formula": "K2Cr2O7", "space_group": "C2/c", "share_of_atoms": 0.289, "formation_energy_eV_per_atom": -2.031, "structure_is_from": "the Materials Project"}, {"formula": "O2", "space_group": "C2/m", "share_of_atoms": 0.079, "formation_energy_eV_per_atom": -0.028, "structure_is_from": "the Materials Project"}], "energy_above_that_mixture_meV_per_atom": 22}, "measured": ["Measured at 173 K: a = 8.617 Å, b = 7.472 Å, c = 9.281 Å and β = 92.75° (Casari and Langer, Acta Crystallographica C, 2005; COD 2015110). The relaxed volume is 0.9% larger. In the measured cell, the relaxed fractional coordinates put every atom within 0.19 Å of its measured place.", "Measured: density 2.66 g/cm³ (X-ray density, X-ray diffraction).", "Measured: volume 16.19 Å³/atom (diffraction).", "Measured: volume 15.71 Å³/atom (173 K, diffraction)."], "structure": {"cell": {"a": 8.648, "b": 7.507, "c": 9.29, "beta": 93.08}, "sites": [["K", "2a", 0, 0.0967, 0], ["K", "2a", 0.2545, 0.3991, 0.6345], ["Cr", "2a", 0.2888, 0.0671, 0.2767], ["Cr", "2a", 0.6168, 0.3927, 0.9928], ["Cr", "2a", 0.6351, 0.072, 0.232], ["Cr", "2a", 0.9438, 0.4296, 0.3686], ["O", "2a", 0.0912, 0.4401, 0.8872], ["O", "2a", 0.1481, 0.0683, 0.7414], ["O", "2a", 0.2729, 0.238, 0.1739], ["O", "2a", 0.2923, 0.1225, 0.4427], ["O", "2a", 0.467, 0.0479, 0.74], ["O", "2a", 0.4649, 0.3981, 0.8913], ["O", "2a", 0.5982, 0.4704, 0.6179], ["O", "2a", 0.6375, 0.2159, 0.3544], ["O", "2a", 0.6393, 0.1753, 0.0636], ["O", "2a", 0.7793, 0.0558, 0.7544], ["O", "2a", 0.7763, 0.4345, 0.8991], ["O", "2a", 0.9295, 0.3511, 0.208], ["O", "2a", 0.9626, 0.2727, 0.4841]], "relaxed_in": "r²SCAN", "before_relaxation": {"source": "a measured one from the Crystallography Open Database", "space_group": "Pc", "cell": {"a": 8.617, "b": 7.472, "c": 9.281, "beta": 92.75}, "sites": [["K", "2a", 0, 0.0979, 0], ["K", "2a", 0.2807, 0.394, 0.6417], ["Cr", "2a", 0.2995, 0.0682, 0.2773], ["Cr", "2a", 0.6349, 0.3923, 0.9997], ["Cr", "2a", 0.6465, 0.0567, 0.2313], ["Cr", "2a", 0.965, 0.4287, 0.3749], ["O", "2a", 0.1131, 0.4394, 0.8934], ["O", "2a", 0.1539, 0.0616, 0.7439], ["O", "2a", 0.2902, 0.2403, 0.1754], ["O", "2a", 0.3074, 0.1243, 0.4443], ["O", "2a", 0.4747, 0.0592, 0.7382], ["O", "2a", 0.4799, 0.4048, 0.9018], ["O", "2a", 0.6196, 0.4726, 0.6281], ["O", "2a", 0.6536, 0.1983, 0.3593], ["O", "2a", 0.657, 0.1696, 0.0663], ["O", "2a", 0.7902, 0.077, 0.7488], ["O", "2a", 0.7927, 0.4342, 0.9029], ["O", "2a", 0.9517, 0.3456, 0.215], ["O", "2a", 0.9813, 0.273, 0.4937]]}}, "notes_on_the_results": {"notes": ["DFT reaches this structure both by itself and after a learned potential has taken the relaxation's first steps. No distortion of lower symmetry was looked for, except any that an order of spins or orbitals brings, so the crystal may be unstable against one.", "Through their 4 O, Cr1 and Cr4 each share a corner with 1 Cr (Cr–O–Cr 119 to 150°). Through their 4 O, Cr2 and Cr3 each share corners with 2 Cr (Cr–O–Cr 119 to 150°). That count leaves out K.", "The relaxed crystal is itself among the listed phases, one from the Materials Project, and the Materials Project or the COD lists a sample in its space group.", "No moments survive from a start with parallel spins.", "The band gap is direct, at the zone-boundary point k = (0, 0.5, 0). The valence bands are as high at Γ, to within 0.01 eV. Here k is in the reciprocal axes of the conventional cell."]}, "run_times": {"relaxation_and_ground_state": ["The learned potential PET-OMat, first guess at the structure, which DFT may not use (38 atoms): 24 s on 4 vCPUs (AMD EPYC).", "r²SCAN single point, 3 runs (38 atoms): from 27 s (75 k-points) to 30 s (3×3×3 k-mesh, spin-polarised) on 16 vCPUs (AMD EPYC), summing to 85 s.", "r²SCAN relaxation, 2 runs (38 atoms): 17 s (12 k-points, 6 steps) and 45 s (3×3×3 k-mesh, 9 steps) on 16 vCPUs (AMD EPYC).", "r²SCAN single point with band energies, 2 runs (38 atoms, 3×3×3 k-mesh): 35 s (bands at 38 k-points) and 39 s (bands at 70 k-points) on 16 vCPUs (AMD EPYC).", "Together these used 61 vCPU-minutes."]}}